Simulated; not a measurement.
{"formula": "BaP2O6", "space_group": "P2_1/c", "property": "surface energy and band edges", "of": {"face": "(1 0 0)", "termination": "O, with O at 0.30 Å and Ba at 0.72 Å beneath it as cut"}, "method": {"name": "r²SCAN on a slab, with HSE06 for the band edges that are marked so", "program": "dft", "known_error": "In our tests on ten faces, ionisation energies were on average 0.4 eV off in HSE06 and 0.8 in r²SCAN, and up to 1.1 and 1.7 too low (MgO), and seven faces' affinities 0.3 and 0.4 eV off on average, and up to 0.9 and 1.2; the surface energy is untested."}, "notes": ["The band edges are the crystal's own, and leave out the face's states in the gap.", "The cut breaks 14.7 Ba–O (2.70 to 3.07 Å) bonds per nm², for the two new faces together.", "The slab is bare and stoichiometric. A learned potential (PET-OMat) chose its cut and starting positions, from which r²SCAN relaxed it, with its middle held. A reconstruction may have been missed.", "The remaining notes are on the crystal's structure and ground state.", "The gap in r²SCAN is typically 20 to 30% too narrow, by our tests."], "caution": "Some of these results are doubtful; see the notes after them.", "structure": {"cell": {"a": 7.539, "b": 6.932, "c": 11.783, "beta": 124.72}, "sites": [["Ba", "4e", 0.1805, 0.0967, 0.3236], ["P", "4e", 0.2069, 0.7045, 0.5781], ["P", "4e", 0.4565, 0.6068, 0.3363], ["O", "4e", 0.0648, 0.6836, 0.6281], ["O", "4e", 0.1134, 0.7255, 0.9357], ["O", "4e", 0.2901, 0.0302, 0.8174], ["O", "4e", 0.3171, 0.0029, 0.1021], ["O", "4e", 0.4069, 0.6591, 0.1849], ["O", "4e", 0.4985, 0.7087, 0.9128]], "relaxed_in": "r²SCAN", "starting_structure": "a measured one from the Crystallography Open Database", "slab": {"atoms": 108, "thickness_A": 18.6, "surface_cell": {"a": 6.93, "b": 11.78, "gamma": 90.0}}}, "values": {"surface_energy_J_per_m2": 0.42, "ionisation_energy_eV": 7.3, "electron_affinity_eV": 0.91, "ionisation_energy_hse06_eV": 8.16, "electron_affinity_hse06_eV": 0.61, "gap_at_face_eV": 6.05, "filled_surface_states_above_valence_top_eV": 0.19, "empty_surface_states_below_conduction_bottom_eV": 0.15, "tensile_surface_stress_averaged_over_directions_N_per_m": 0.5, "outer_atoms_move_out_from_slab_middle_A": {"O": -0.03}}, "ground_state": {"method": "r²SCAN", "program": "dft", "energy_above_hull_meV_per_atom": 0, "magnetic_order": "none"}, "notes_on_the_results": {"notes": ["The lowest of the face's empty states lies only 1.06 eV under the vacuum level, and so may reach well outside the face.", "The gap is wider than any in our tests, so the band edges may be off by more than in those."]}, "run_times": {"this_property": ["The learned potential PET-OMat, first guess at the structure, which DFT may not use (36 atoms): 12 s on 4 vCPUs (AMD EPYC).", "The learned potential PET-OMat, screening and relaxations of candidate slabs, 4 runs: from 3.3 min (at most 128 atoms, 1 face) to 18 min (at most 128 atoms, 12 faces) on 16 vCPUs (AMD EPYC), summing to 35 min.", "r²SCAN relaxation in a fixed cell, 6 runs (cell with vacuum): from 42 s (72 atoms, 6 k-points, 10 steps) to 76 s (108 atoms, 6 k-points, 8 steps) on 16 vCPUs (AMD EPYC), summing to 6.1 min.", "r²SCAN single point, 10 runs: from 10 s (36 atoms, 36 k-points) to 48 s (108 atoms, 9 k-points, cell with vacuum) on 16 vCPUs (AMD EPYC), summing to 4.3 min.", "r²SCAN single point, 2 runs (36 atoms): 20 s (24 k-points) and 23 s (3×3×3 k-mesh) on 4 vCPUs (AMD EPYC).", "r²SCAN single point with band energies, 3 runs (108 atoms, cell with vacuum): from 55 s (6 k-points, bands at 14 k-points) to 1.9 min (9 k-points, bands at 14 k-points) on 16 vCPUs (AMD EPYC), summing to 4.7 min.", "r²SCAN single point with band energies, 2 runs (36 atoms, bands at 1 k-point): 15 s (12 k-points) and 16 s (18 k-points) on 4 vCPUs (AMD EPYC).", "HSE06 single point, 4 runs: from 20 s (36 atoms, 12 k-points) to 99 s (72 atoms, 4 k-points, cell with vacuum) on 16 vCPUs (AMD EPYC), summing to 4.7 min.", "Together these used 15 vCPU-hours.", "These runs were for 3 cuts of its faces together."]}}